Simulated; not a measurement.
{"formula": "Sr2YPt9", "space_group": "R-3m", "property": "relaxed structure and formation energy", "method": {"name": "r²SCAN", "program": "our DFT code", "known_error": "On alloys and other crystals with few anions or none in our tests, it missed measured formation enthalpies by 0.05 eV per atom and volumes by 1.5% on average. Its competing phases and elements may have used any of our builds. Put on one zero, their energies agreed within 0.13 meV per atom in nine of ten, but about one magnetic run in fifty ended in another state."}, "notes": ["A learned potential took the relaxation's first steps, and DFT finished it. No distortion of lower symmetry was looked for, except any that an order of spins or orbitals brings, so the crystal may be unstable against one.", "The values with spin–orbit coupling rest on a further run, with no atom moved. All the others leave it out. In our tests on six compounds, our DFT code and VASP differed by 0.01 eV per atom on average in the coupling's effect on the formation energy.", "The hull is built from a list of measured and predicted phases of these elements, in the same method. Most of those were relaxed by a learned potential and then loosely by DFT, which in a few left the potential's cell as it was.", "In our tests the cohesive energies of 22 transition metals missed by 0.4 eV per atom on average, and a compound carries its elements' errors in proportion.", "The states at the Fermi level are averaged over about 0.1 eV.", "A label such as Pt1 counts that element's sites, in the structure's order.", "The formation energy is relative to fcc Sr (ferromagnetic in r²SCAN, unlike the real metal; the moments lower that metal by about 8 meV per Sr atom), hcp Y (ferromagnetic in r²SCAN, unlike the real metal; the moments lower that metal by about 40 meV per Y atom) and fcc Pt.", "Our list of phases has no other structure of this formula, so none was compared."], "structure": {"cell": {"a": 5.4, "c": 26.991}, "sites": [["Sr", "6c", 0, 0, 0.1417], ["Y", "3a", 0, 0, 0], ["Pt", "3b", 0, 0, 0.5], ["Pt", "6c", 0, 0, 0.3325], ["Pt", "18h", 0.166, 0.834, 0.2509]], "relaxed_in": "r²SCAN", "before_relaxation": {"source": "a calculated one from the Alexandria database", "space_group": "R-3m", "cell": {"a": 5.455, "c": 27.083}, "sites": [["Sr", "6c", 0, 0, 0.1414], ["Y", "3a", 0, 0, 0], ["Pt", "3b", 0, 0, 0.5], ["Pt", "6c", 0, 0, 0.3328], ["Pt", "18h", 0.1658, 0.8342, 0.251]]}}, "values": {"formation_energy_eV_per_atom": -0.822, "energy_above_hull_meV_per_atom": 51, "cohesive_energy_eV_per_atom": 5.73, "band_gap_eV": 0.0, "states_at_fermi_level_per_eV_per_atom": 0.61, "unenhanced_sommerfeld_coefficient_mJ_per_K2_per_mol_of_atoms": 1.43, "density_g_per_cm3": 14.76, "volume_Å3_per_atom": 18.93, "magnetic_order": "none", "formation_energy_with_spin_orbit_eV_per_atom": -0.794, "band_gap_with_spin_orbit_eV": 0.0, "states_at_fermi_level_with_spin_orbit_per_eV_per_atom": 0.58, "dimensions_of_bonding": 3, "is_polar": false, "nearest_neighbours_Å": {"Pt–Pt": 2.69, "Y–Pt": 3.12, "Sr–Pt": 3.14}, "neighbours": {"Sr": "12 Pt (6 at 3.14, 3 at 3.19 and 3 at 3.33 Å), 3 Sr at 3.40 Å and 1 Y at 3.83 Å", "Y": "18 Pt (6 at 3.12 and 12 at 3.50 Å) and 2 Sr at 3.83 Å", "Pt1": "6 Pt at 2.76 Å and 6 Sr at 3.19 Å [icosahedron]", "Pt2": "9 Pt (3 at 2.70, 3 at 2.74 and 3 at 3.12 Å) and 3 Y at 3.12 Å", "Pt3": "7 Pt at 2.69 to 2.76 Å, 3 Sr (2 at 3.14 and 1 at 3.33 Å) and 2 Y at 3.50 Å [icosahedron]"}, "lowest_mixture_of_other_formulas": [{"formula": "SrPt3", "space_group": "R-3m", "share_of_atoms": 0.667, "formation_energy_eV_per_atom": -0.782, "structure_is_from": "OQMD"}, {"formula": "YPt3", "space_group": "Pm-3m", "share_of_atoms": 0.333, "formation_energy_eV_per_atom": -1.057, "structure_is_from": "the Materials Project"}], "energy_above_that_mixture_meV_per_atom": 51}, "notes_on_the_results": {"notes": ["No lower state came from starting with parallel spins."]}, "run_times": {"relaxation_and_ground_state": ["The learned potential PET-MAD, first guess at the structure, which DFT may not use (12 atoms): 12 s on 4 vCPUs (AMD EPYC).", "Our DFT code, r²SCAN single point, 5 runs (12 atoms): from 15 s (196 k-points, light settings) to 34 s (500 k-points) on 4 vCPUs (Intel Xeon), summing to 2.1 min.", "Our DFT code, r²SCAN relaxation, 2 runs (12 atoms, 4 steps): 14 s (196 k-points) and 36 s (500 k-points) on 16 vCPUs (Intel Xeon).", "Our DFT code, r²SCAN single point with band energies (12 atoms, 242 k-points, bands at 98 k-points): 17 s on 16 vCPUs (Intel Xeon).", "Our DFT code, r²SCAN single point with density of states (12 atoms, 108 k-points, 864-point k-mesh for the density of states): 12 s on 16 vCPUs (AMD EPYC).", "Our DFT code, r²SCAN+SOC single point with density of states (12 atoms, 108 k-points, 864-point k-mesh for the density of states): 39 s on 16 vCPUs (Intel Xeon).", "Together these used 41 vCPU-minutes."]}}